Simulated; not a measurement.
{"material": "amorphous Hf₀.₆Pr₀.₄O₁.₃₁N₀.₃₃ on monolayer MoSe₂", "family": "amorphous insulators on monolayer channels", "design": {"channel": "MoSe2", "host": "Hf", "guest": "Pr", "share": 0.4, "nitrogen": 0.2}, "what": "one periodic stack of amorphous Hf₀.₆Pr₀.₄O₁.₃₁N₀.₃₃ and monolayer MoSe₂, with two interfaces", "formula": "Hf27Mo12Pr18H8N16O61Se24", "method": "A stack is periodic, with one perfect trigonal prismatic sheet of 12 formula units between the two faces of a film of the insulator. The film was melted and quenched alone by the learned potential PET-MAD, with every mass set to 25 u, and four hydrogens on each face, which extra anions balance (two H₂O in an oxide). Restraints kept it within 21 Å, the anions apart, and each hydrogen on an anion near its face. That potential, with D3's dispersion, laid the sheet on the film and set the stack's height. Then r²SCAN+rVV10 relaxed its atoms for up to about eight steps at Γ, and r²SCAN at one other k-point lined up the sheet and the film's middle by the potentials at their atoms. The insulator's edges are medians over 6 cells of the glass alone, which PET-MAD quenched and r²SCAN relaxed. They are from PBE0 with 1/ε∞ of exact exchange, in one snapshot of PET-MAD's zero-point and 300 K vibrations. The sheet is cut from the 2H crystal, as r²SCAN+rVV10 relaxes that. Its edges are the free sheet's in HSE06, each moved as spin–orbit coupling moves r²SCAN's. The code is our DFT code, but for the crystal, the spin–orbit shifts and the glass's ε∞, which are VASP's.", "check_against_measurements": {"summary": "This method failed its check, against 20 barriers for holes by photoemission on MoS₂ and WS₂ of one or more layers. A change of insulator was 1.31 eV off (root mean square), where 0.5 was allowed and predicting no change gives 1.28. The values were 1.0 eV off, and the worst, one each of TiO₂ and ZnO, 2.5 eV. Three changes of channel on silica were 0.95 eV off, against 0.57. Six conduction edges by internal photoemission were from 0.4 eV too low to 1.4 eV too high. These figures are from before hydrogen was tethered to the anions in the melt. The channel's gap, which the barrier for electrons subtracts, is unchecked, as are the density, the permittivity and the bonds.", "properties": {}}, "known_limit": "Where our DFT code holds a lanthanide's 4f shell in the core, it uses pslibrary's PAW files with an added f projector. That projector was set by agreement with VASP, so a repeat in VASP isn't wholly independent.", "caveats": ["The barriers rest on the dipoles of the film's faces, which the potential and the assumed amount of hydrogen set, and the standard errors leave that out. The potential feels no long-range field, and nothing keeps a film unpolarised. So a stack's barriers are for the film's middle, between faces whose own can differ by 2 eV. An insulator that is grown on a sheet may meet it quite differently, and its screening of the sheet's gap isn't included.", "A stack has a gap if r²SCAN gives it over 0.3 eV at its one k-point. The others are averaged in, and the mean is unsound if they are the majority.", "The learned potential treated Pr as La. DFT has Pr with its 4f shell in the core, so the edges leave out any 4f levels.", "By our own rule, a cell is partly crystallised if its cations' strongest Bragg peak is over half a perfect crystal's. Glassy ones have 0.15 to 0.4 of it, and some lie between.", "The hybrid's gaps of these glasses can miss those of real films by about 2 eV either way. Silica's is 9.9 eV against a measured 8.9 (Afanas'ev and Stesmans, 2000).", "The quick quench leaves defects in some films, such as molecules of water, or silicon with under four anions."], "this_stack": {"electron_barrier_ev": 2.551, "hole_barrier_ev": 0.045, "r2scan_gap_at_one_k_point_ev": 0.613}, "mean_of_all_stacks": {"electron_barrier_ev": 2.563, "hole_barrier_ev": 0.029, "percent_with_a_gap": 93.75}, "partly_crystallised": false, "strongest_bragg_peak_of_the_cations": 0.203, "closest_pair_across_without_hydrogen": {"atoms": "Se–O", "angstrom": 3.02}, "hydrogens_on_no_anion": 0, "oxygens_with_two_or_more_hydrogens": 0, "quench_ps": 13.8, "structure_from_learned_potential": {"lattice_angstrom": [[11.46, 0.0, 0.0], [-5.73, 9.924, 0.0], [0.0, 0.0, 24.412]], "sites_fractional": [["Mo", 0.1836, 0.6997, 0.0495], ["Se", 0.8495, 0.3684, 0.9814], ["Se", 0.8491, 0.3666, 0.1181], ["Mo", 0.3496, 0.0357, 0.0484], ["Se", 0.0155, 0.7001, 0.9827], ["Se", 0.017, 0.7035, 0.1163], ["Mo", 0.1836, 0.2024, 0.0481], ["Se", 0.8483, 0.8675, 0.9817], ["Se", 0.8517, 0.87, 0.1181], ["Mo", 0.3499, 0.5346, 0.0501], ["Se", 0.0155, 0.2015, 0.9813], ["Se", 0.0167, 0.2023, 0.1153], ["Mo", 0.5184, 0.8678, 0.0495], ["Se", 0.1838, 0.5342, 0.9816], ["Se", 0.1825, 0.5336, 0.1179], ["Mo", 0.5133, 0.3656, 0.0505], ["Se", 0.1824, 0.0342, 0.98], ["Se", 0.1834, 0.0375, 0.1155], ["Mo", 0.6835, 0.704, 0.0513], ["Se", 0.3513, 0.3699, 0.9813], ["Se", 0.3472, 0.3668, 0.1179], ["Mo", 0.8493, 0.0342, 0.0492], ["Se", 0.5174, 0.7008, 0.9823], ["Se", 0.5161, 0.7016, 0.1188], ["Mo", 0.683, 0.2015, 0.0495], ["Se", 0.3503, 0.8667, 0.9816], ["Se", 0.3507, 0.8687, 0.1155], ["Mo", 0.8502, 0.5326, 0.0511], ["Se", 0.5169, 0.2024, 0.9813], ["Se", 0.5148, 0.1998, 0.1174], ["Mo", 0.0162, 0.8702, 0.049], ["Se", 0.6839, 0.5359, 0.9868], ["Se", 0.6816, 0.5333, 0.118], ["Mo", 0.016, 0.3687, 0.0492], ["Se", 0.683, 0.0348, 0.9813], ["Se", 0.6838, 0.0355, 0.1172], ["O", 0.4822, 0.0758, 0.5469], ["O", 0.0425, 0.132, 0.2409], ["Pr", 0.6763, 0.0299, 0.5485], ["O", 0.8838, 0.1117, 0.5936], ["Hf", 0.5086, 0.1477, 0.6343], ["Hf", 0.5759, 0.4815, 0.655], ["O", 0.8459, 0.1534, 0.4705], ["O", 0.8138, 0.2659, 0.7396], ["Hf", 0.679, 0.3235, 0.7595], ["O", 0.4914, 0.9495, 0.6309], ["Hf", 0.3099, 0.4644, 0.406], ["N", 0.876, 0.6011, 0.5027], ["Pr", 0.3135, 0.0503, 0.2911], ["O", 0.8104, 0.5834, 0.378], ["O", 0.8524, 0.5573, 0.2223], ["Pr", 0.0497, 0.128, 0.5275], ["O", 0.0065, 0.4496, 0.4806], ["N", 0.7872, 0.9707, 0.7089], ["O", 0.0876, 0.2775, 0.6974], ["O", 0.422, 0.7812, 0.7255], ["O", 0.7966, 0.4534, 0.8184], ["O", 0.0931, 0.9837, 0.339], ["O", 0.7262, 0.4728, 0.7006], ["Pr", 0.6959, 0.6893, 0.5229], ["Pr", 0.4838, 0.7297, 0.6379], ["O", 0.2939, 0.209, 0.5225], ["Pr", 0.1526, 0.371, 0.2781], ["O", 0.664, 0.0326, 0.3681], ["O", 0.844, 0.7049, 0.8517], ["N", 0.3648, 0.5477, 0.4871], ["Hf", 0.2133, 0.2486, 0.6569], ["O", 0.2431, 0.6107, 0.6433], ["Pr", 0.9894, 0.4488, 0.8081], ["O", 0.7032, 0.2148, 0.6091], ["O", 0.9594, 0.9374, 0.8016], ["Hf", 0.3055, 0.8885, 0.5755], ["O", 0.495, 0.0398, 0.2336], ["Hf", 0.2193, 0.872, 0.4186], ["O", 0.7514, 0.571, 0.6021], ["Hf", 0.3734, 0.4807, 0.766], ["Pr", 0.5924, 0.3993, 0.384], ["O", 0.5061, 0.5519, 0.5884], ["Hf", 0.6588, 0.0757, 0.2819], ["Hf", 0.3607, 0.1887, 0.7658], ["Hf", 0.86, 0.9385, 0.638], ["O", 0.503, 0.5284, 0.3841], ["Hf", 0.9289, 0.7854, 0.356], ["O", 0.7884, 0.851, 0.3631], ["O", 0.1477, 0.4586, 0.3686], ["O", 0.3449, 0.5979, 0.2885], ["O", 0.2928, 0.0451, 0.8192], ["O", 0.6085, 0.4969, 0.2897], ["Hf", 0.9147, 0.614, 0.6508], ["O", 0.9739, 0.0084, 0.4458], ["O", 0.266, 0.3022, 0.3459], ["Hf", 0.1179, 0.1407, 0.389], ["N", 0.9568, 0.1483, 0.358], ["O", 0.3576, 0.7551, 0.5431], ["O", 0.5578, 0.4363, 0.4929], ["Hf", 0.4421, 0.7523, 0.4649], ["N", 0.329, 0.8916, 0.3431], ["O", 0.304, 0.0334, 0.6254], ["Pr", 0.101, 0.8545, 0.8154], ["O", 0.3185, 0.0883, 0.4098], ["O", 0.1838, 0.8308, 0.7259], ["N", 0.3908, 0.372, 0.6977], ["N", 0.1003, 0.7693, 0.6017], ["Hf", 0.9855, 0.7416, 0.2369], ["O", 0.9138, 0.8737, 0.5473], ["Pr", 0.1563, 0.5306, 0.5533], ["O", 0.2226, 0.5332, 0.7664], ["O", 0.2129, 0.3482, 0.5851], ["O", 0.5485, 0.1806, 0.3266], ["O", 0.825, 0.2347, 0.2637], ["O", 0.5214, 0.3172, 0.6021], ["O", 0.0065, 0.5553, 0.7123], ["O", 0.033, 0.7089, 0.3121], ["Pr", 0.909, 0.2937, 0.6564], ["O", 0.4175, 0.9164, 0.4504], ["Hf", 0.3865, 0.1228, 0.4906], ["O", 0.8718, 0.3919, 0.3888], ["O", 0.6376, 0.1405, 0.8158], ["N", 0.6444, 0.8542, 0.4725], ["Pr", 0.5729, 0.6865, 0.308], ["N", 0.6973, 0.9293, 0.2663], ["Hf", 0.9837, 0.3115, 0.4209], ["N", 0.5091, 0.1648, 0.717], ["Hf", 0.9534, 0.5759, 0.4316], ["N", 0.2261, 0.9268, 0.5059], ["O", 0.9307, 0.2331, 0.8433], ["O", 0.3924, 0.6832, 0.3876], ["Hf", 0.8854, 0.989, 0.2892], ["N", 0.5435, 0.5951, 0.8077], ["N", 0.9182, 0.7978, 0.6772], ["O", 0.5928, 0.6468, 0.6908], ["Hf", 0.5146, 0.0582, 0.3914], ["O", 0.2683, 0.2984, 0.7994], ["Pr", 0.0206, 0.1413, 0.7786], ["Hf", 0.1237, 0.9214, 0.6674], ["O", 0.5714, 0.2095, 0.4473], ["Pr", 0.7546, 0.7617, 0.7585], ["O", 0.0741, 0.0565, 0.6243], ["O", 0.0916, 0.5308, 0.2775], ["O", 0.1061, 0.6616, 0.8527], ["O", 0.6887, 0.8457, 0.5915], ["O", 0.1604, 0.671, 0.4128], ["Pr", 0.592, 0.9988, 0.7375], ["Hf", 0.2186, 0.6698, 0.7152], ["N", 0.8799, 0.8127, 0.2702], ["Hf", 0.3914, 0.4137, 0.5323], ["N", 0.0197, 0.7918, 0.4305], ["Pr", 0.73, 0.392, 0.5427], ["O", 0.5289, 0.3248, 0.8045], ["N", 0.1519, 0.292, 0.4482], ["Hf", 0.2367, 0.6668, 0.3334], ["O", 0.1855, 0.0933, 0.7177], ["Hf", 0.7956, 0.9888, 0.4189], ["Hf", 0.0197, 0.7938, 0.5224], ["Pr", 0.6325, 0.5019, 0.8625], ["O", 0.9364, 0.4742, 0.6017], ["Pr", 0.8634, 0.4396, 0.2927], ["O", 0.1878, 0.8879, 0.222], ["H", 0.2402, 0.8819, 0.1922], ["H", 0.0312, 0.1266, 0.2015], ["H", 0.6683, 0.5157, 0.2586], ["H", 0.4736, 0.9768, 0.204], ["H", 0.5671, 0.1208, 0.8419], ["H", 0.8326, 0.1879, 0.8452], ["H", 0.847, 0.7801, 0.8709], ["H", 0.0854, 0.6554, 0.8914]]}, "structure_after_r2scan": {"lattice_angstrom": [[11.46, 0.0, 0.0], [-5.73, 9.924, 0.0], [0.0, 0.0, 24.412]], "sites_fractional": [["Mo", 0.2002, 0.7642, 0.0444], ["Se", 0.8661, 0.4316, 0.9759], ["Se", 0.8657, 0.4302, 0.1131], ["Mo", 0.3653, 0.0984, 0.044], ["Se", 0.0328, 0.7647, 0.9769], ["Se", 0.032, 0.7644, 0.1116], ["Mo", 0.1997, 0.2656, 0.0445], ["Se", 0.8654, 0.9317, 0.9768], ["Se", 0.8675, 0.9334, 0.1137], ["Mo", 0.3672, 0.5988, 0.0452], ["Se", 0.0331, 0.2651, 0.9764], ["Se", 0.0334, 0.2663, 0.1129], ["Mo", 0.5344, 0.9318, 0.0447], ["Se", 0.2013, 0.5982, 0.9765], ["Se", 0.1994, 0.5979, 0.1131], ["Mo", 0.5319, 0.4311, 0.0456], ["Se", 0.1984, 0.0986, 0.9757], ["Se", 0.1997, 0.0995, 0.1124], ["Mo", 0.6997, 0.7666, 0.0461], ["Se", 0.3668, 0.4324, 0.9766], ["Se", 0.3655, 0.4313, 0.1135], ["Mo", 0.8668, 0.0989, 0.0449], ["Se", 0.534, 0.765, 0.9769], ["Se", 0.5329, 0.7656, 0.114], ["Mo", 0.7, 0.2648, 0.0444], ["Se", 0.3667, 0.9311, 0.9761], ["Se", 0.367, 0.9319, 0.1112], ["Mo", 0.8658, 0.5965, 0.0452], ["Se", 0.5329, 0.2653, 0.9765], ["Se", 0.5325, 0.2636, 0.1128], ["Mo", 0.0328, 0.9328, 0.0445], ["Se", 0.6996, 0.6004, 0.9793], ["Se", 0.6997, 0.5976, 0.114], ["Mo", 0.0329, 0.432, 0.0445], ["Se", 0.7005, 0.0981, 0.9763], ["Se", 0.7006, 0.099, 0.1131], ["O", 0.47, 0.0589, 0.5467], ["O", 0.0353, 0.1367, 0.2422], ["Pr", 0.6659, 0.9992, 0.5543], ["O", 0.8726, 0.0752, 0.5975], ["Hf", 0.5107, 0.1162, 0.6348], ["Hf", 0.5559, 0.4436, 0.6509], ["O", 0.8545, 0.1413, 0.4752], ["O", 0.8109, 0.2386, 0.7347], ["Hf", 0.673, 0.2918, 0.7585], ["O", 0.5319, 0.9439, 0.6371], ["Hf", 0.3197, 0.4555, 0.4106], ["N", 0.8355, 0.5741, 0.4938], ["Pr", 0.3286, 0.0566, 0.3001], ["O", 0.817, 0.57, 0.3689], ["O", 0.874, 0.5793, 0.2163], ["Pr", 0.0351, 0.0955, 0.5301], ["O", 0.9969, 0.4405, 0.4819], ["N", 0.7686, 0.9192, 0.7092], ["O", 0.0767, 0.2314, 0.6946], ["O", 0.4123, 0.7575, 0.7265], ["O", 0.7927, 0.4204, 0.8174], ["O", 0.1269, 0.9688, 0.3587], ["O", 0.7144, 0.4511, 0.7018], ["Pr", 0.6631, 0.6515, 0.5229], ["Pr", 0.4719, 0.7064, 0.64], ["O", 0.2751, 0.1859, 0.5517], ["Pr", 0.14, 0.3543, 0.2903], ["O", 0.6697, 0.0336, 0.376], ["O", 0.8403, 0.6702, 0.851], ["N", 0.3532, 0.5458, 0.4897], ["Hf", 0.2026, 0.2079, 0.6502], ["O", 0.235, 0.5819, 0.6458], ["Pr", 0.9842, 0.4119, 0.8015], ["O", 0.7083, 0.1946, 0.606], ["O", 0.9451, 0.8984, 0.802], ["Hf", 0.2869, 0.8793, 0.5624], ["O", 0.503, 0.0581, 0.2368], ["Hf", 0.2118, 0.8812, 0.4183], ["O", 0.7366, 0.5449, 0.6012], ["Hf", 0.3799, 0.4582, 0.7599], ["Pr", 0.5969, 0.3913, 0.39], ["O", 0.4775, 0.5118, 0.588], ["Hf", 0.6555, 0.0804, 0.29], ["Hf", 0.3543, 0.158, 0.763], ["Hf", 0.8463, 0.9002, 0.6373], ["O", 0.5193, 0.5341, 0.3947], ["Hf", 0.9302, 0.7803, 0.357], ["O", 0.7906, 0.8487, 0.3631], ["O", 0.1519, 0.4486, 0.3797], ["O", 0.3402, 0.5815, 0.2934], ["O", 0.2748, 0.0163, 0.8183], ["O", 0.6025, 0.4945, 0.2933], ["Hf", 0.89, 0.576, 0.6542], ["O", 0.9698, 0.9913, 0.4451], ["O", 0.2744, 0.2929, 0.3504], ["Hf", 0.1255, 0.1343, 0.3955], ["N", 0.9718, 0.1505, 0.3602], ["O", 0.3578, 0.7513, 0.5471], ["O", 0.4885, 0.3669, 0.4905], ["Hf", 0.4336, 0.7459, 0.4662], ["N", 0.3418, 0.8913, 0.3467], ["O", 0.3042, 0.9892, 0.6294], ["Pr", 0.0896, 0.8179, 0.8092], ["O", 0.3508, 0.1058, 0.417], ["O", 0.1699, 0.7942, 0.7236], ["N", 0.3771, 0.3195, 0.6936], ["N", 0.0887, 0.7415, 0.5915], ["Hf", 0.004, 0.7619, 0.237], ["O", 0.8868, 0.8429, 0.5457], ["Pr", 0.145, 0.5351, 0.5575], ["O", 0.2201, 0.5006, 0.7663], ["O", 0.1688, 0.3271, 0.5866], ["O", 0.5577, 0.1844, 0.3361], ["O", 0.8227, 0.2357, 0.2705], ["O", 0.5306, 0.2879, 0.6012], ["O", 0.9974, 0.5217, 0.7124], ["O", 0.0426, 0.7186, 0.31], ["Pr", 0.915, 0.2703, 0.6519], ["O", 0.4057, 0.9078, 0.4552], ["Hf", 0.3952, 0.1515, 0.4991], ["O", 0.8747, 0.377, 0.3868], ["O", 0.6422, 0.1162, 0.8154], ["N", 0.6371, 0.8401, 0.474], ["Pr", 0.5654, 0.6803, 0.3156], ["N", 0.6853, 0.9274, 0.2716], ["Hf", 0.9806, 0.3046, 0.4242], ["N", 0.5063, 0.1351, 0.7168], ["Hf", 0.9467, 0.5617, 0.4302], ["N", 0.202, 0.9359, 0.5025], ["O", 0.9322, 0.2006, 0.8392], ["O", 0.3992, 0.6778, 0.3888], ["Hf", 0.8755, 0.9925, 0.2922], ["N", 0.5379, 0.5571, 0.8105], ["N", 0.9071, 0.7606, 0.6777], ["O", 0.5413, 0.5874, 0.6978], ["Hf", 0.5212, 0.061, 0.4036], ["O", 0.266, 0.2706, 0.794], ["Pr", 0.0295, 0.1112, 0.7774], ["Hf", 0.1151, 0.8848, 0.6643], ["O", 0.5947, 0.2139, 0.4591], ["Pr", 0.7445, 0.7229, 0.7568], ["O", 0.0618, 0.0136, 0.6219], ["O", 0.0897, 0.5252, 0.2883], ["O", 0.0881, 0.6239, 0.85], ["O", 0.6724, 0.8046, 0.5928], ["O", 0.1628, 0.6744, 0.4146], ["Pr", 0.5964, 0.9726, 0.7362], ["Hf", 0.2121, 0.6389, 0.7173], ["N", 0.9038, 0.8378, 0.2714], ["Hf", 0.3357, 0.3839, 0.5324], ["N", 0.0075, 0.7687, 0.4307], ["Pr", 0.7293, 0.3659, 0.5427], ["O", 0.5221, 0.2866, 0.8052], ["N", 0.1791, 0.277, 0.4587], ["Hf", 0.2432, 0.6668, 0.3393], ["O", 0.1757, 0.054, 0.7146], ["Hf", 0.7902, 0.9755, 0.4234], ["Hf", 0.9944, 0.7695, 0.519], ["Pr", 0.6336, 0.4662, 0.8623], ["O", 0.9292, 0.4531, 0.6014], ["Pr", 0.8683, 0.4524, 0.2914], ["O", 0.1978, 0.9255, 0.2209], ["H", 0.2587, 0.9273, 0.1931], ["H", 0.0501, 0.1009, 0.2088], ["H", 0.6562, 0.5109, 0.2605], ["H", 0.4825, 0.9907, 0.2091], ["H", 0.5689, 0.0978, 0.84], ["H", 0.8342, 0.1552, 0.843], ["H", 0.8496, 0.7562, 0.8612], ["H", 0.0259, 0.6069, 0.8799]]}, "definitions": "The barrier for holes is the channel's valence edge less the insulator's, and that for electrons is the insulator's conduction edge less the channel's. By our own rule, the glass's valence edge passes over one filled level for every 20 anions, which in oxides usually puts it 0.2 to 0.7 eV under the highest, and with nitrogen can put it further. Its conduction edge passes over up to as many empty levels that are spread over fewer than ten atoms.", "run_times": ["r²SCAN and HSE06 on the channel in our DFT code, 2 runs (3 to 12 atoms): 10 to 58 s each on 16 vCPUs (AMD EPYC).", "melt, quench and vibrations of the glass with PET-MAD, 6 runs (100 atoms): 880 to 1,924 s each on 4 vCPUs (AMD EPYC, Intel Xeon).", "r²SCAN relaxation of the glass in our DFT code, 6 runs (100 atoms): 159 to 1,098 s each on 16 vCPUs (AMD EPYC).", "levels of the glass in our DFT code, once with HSE06 and twice with dielectric-dependent PBE0, 6 runs (100 atoms): 478 to 856 s each on 16 vCPUs (AMD EPYC, Intel Xeon).", "melt and quench of the film with PET-MAD, 16 runs (130 atoms): 857 to 2,210 s each on 4 vCPUs (AMD EPYC, Intel Xeon).", "relaxation of the sheet on the film with PET-MAD and D3, 16 runs (166 atoms): 291 to 896 s each on 4 vCPUs (AMD EPYC, Intel Xeon).", "r²SCAN+rVV10 relaxation of the stack in our DFT code, 16 runs (166 atoms): 149 to 264 s each on 16 vCPUs (AMD EPYC, Intel Xeon)."]}